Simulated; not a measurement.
{"formula": "Na3ScAs2Se6", "space_group": "C2/m", "property": "effective masses", "method": {"name": "r²SCAN without spin–orbit coupling or phonons, as the bare bands' conductivity masses, averaged over each edge's carriers at 300 K", "program": "The DFT code and BoltzTraP2 26.3.1", "known_error": "In our tests against HSE06 with spin–orbit coupling, r²SCAN's mean masses were 8% off for the electrons of 12 semiconductors and 13% off for the holes of nine, which were mostly too light."}, "notes": ["A carrier's mass is the harmonic mean over directions.", "The distance to the next band is the least at one k-point, among the states within 0.1 eV of the edge.", "Coordinates of k are in the reciprocal axes of the conventional cell.", "The remaining notes are on the crystal's structure and ground state.", "The gap in r²SCAN is typically 20 to 30% too narrow, by our tests."], "values": {"electron_mass_mₑ": 0.52, "electron_masses_by_direction_mₑ": {"along b": 0.36, "at 2° from a": 0.38, "at 2° from the normal to the ab plane": 3.1}, "electron_density_of_states_mass_mₑ": 1.5, "effective_density_of_conduction_states_at_300_K_per_cm3": 4.5e+19, "conduction_bottom_at": "zone-boundary point k = (0, 0, 0.5)", "distance_to_the_next_conduction_band_eV": 0.34, "hole_mass_mₑ": 0.53, "hole_masses_by_direction_mₑ": {"along a": 0.3, "along b": 0.54, "normal to the ab plane": 2.2}, "hole_density_of_states_mass_mₑ": 1.4, "effective_density_of_valence_states_at_300_K_per_cm3": 4.1e+19, "valence_top_at": "zone-boundary point k = (0, 1, 0)", "distance_to_the_next_valence_band_eV": 0.42}, "structure": {"cell": {"a": 6.809, "b": 11.799, "c": 7.251, "beta": 108.24}, "sites": [["Na", "2a", 0, 0, 0], ["Na", "4g", 0, 0.3307, 0], ["Sc", "2d", 0, 0.5, 0.5], ["As", "4h", 0, 0.1667, 0.5], ["Se", "4i", 0.2384, 0, 0.7182], ["Se", "8j", 0.2394, 0.3327, 0.7165]], "relaxed_in": "r²SCAN", "starting_structure": "a calculated one from the Alexandria database"}, "ground_state": {"method": "r²SCAN", "program": "dft", "energy_above_hull_meV_per_atom": 54, "magnetic_order": "none"}, "run_times": {"this_property": ["r²SCAN single point with band energies, 6 runs (12 atoms, 36 k-points): from 6 s (bands at 64 k-points) to 23 s (bands at 320 k-points) on 16 vCPUs, summing to 88 s.", "r²SCAN single point with band energies (12 atoms, 36 k-points, bands at 1 k-point): 10 s on 4 vCPUs (Intel Xeon).", "BoltzTraP2, band interpolation and Boltzmann transport (12 atoms, 5 bands, 696 irreducible k-points): 30 s on 4 vCPUs (AMD EPYC).", "Together these used 26 vCPU-minutes."]}}